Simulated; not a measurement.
{"formula": "RuSeS", "space_group": "Pmn2_1", "property": "effective masses", "method": {"name": "r²SCAN without spin–orbit coupling or phonons, as the bare bands' conductivity masses, averaged over each edge's carriers at 300 K", "program": "The DFT code and BoltzTraP2 26.3.1", "known_error": "We have no test on the edges of a gap that may lie between d levels, whose masses depend strongly on the functional."}, "notes": ["A carrier's mass is the harmonic mean over directions.", "The distance to the next band is the least at one k-point, among the states within 0.1 eV of the edge.", "Coordinates of k are in the reciprocal axes of the conventional cell."], "caution": "Some of these results are doubtful; see the notes after them.", "structure": {"cell": {"a": 3.67, "b": 4.741, "c": 5.819}, "sites": [["Ru", "2a", 0, 0.2365, 0], ["Se", "2a", 0, 0.4542, 0.3801], ["S", "2a", 0, 0.0464, 0.6253]], "relaxed_in": "r²SCAN", "starting_structure": "a calculated one from the Alexandria database"}, "values": {"electron_mass_mₑ": 0.59, "electron_masses_by_direction_mₑ": {"along b": 0.41, "along a": 0.43, "along c": 2.9}, "electron_density_of_states_mass_mₑ": 0.9, "effective_density_of_conduction_states_at_300_K_per_cm3": 2.1e+19, "conduction_bottom_at": "Γ", "distance_to_the_next_conduction_band_eV": 0.8, "hole_mass_mₑ": 1.0, "hole_masses_by_direction_mₑ": {"along b": 0.69, "along c": 1.1, "along a": 2.0}, "hole_density_of_states_mass_mₑ": 2.4, "effective_density_of_valence_states_at_300_K_per_cm3": 9.2e+19, "valence_top_at": "near k = (0, 0.43, 0)", "distance_to_the_next_valence_band_eV": 0.0}, "ground_state": {"method": "r²SCAN", "program": "dft", "energy_above_hull_meV_per_atom": 44, "magnetic_order": "none"}, "notes_on_the_results": {"notes": ["The gap of these bands, 0.88 eV, is well under HSE06's with spin–orbit coupling, 1.51, but HSE06 can overstate the gaps of such compounds, so either may be the nearer.", "The remaining notes are on the crystal's structure and ground state.", "Another structure of this formula, one from the Materials Project in space group P2_13, lies 25 meV per atom below the crystal.", "At its size, the gap in r²SCAN is typically 20 to 40% too narrow, by our tests, and can be under half the real one."]}, "run_times": {"this_property": ["r²SCAN single point with band energies, 7 runs (6 atoms, 224 k-points): from 10 s (bands at 33 k-points) to 26 s (bands at 320 k-points) on 4 vCPUs, summing to 2.0 min.", "BoltzTraP2, band interpolation and Boltzmann transport (6 atoms, 4 bands, 628 irreducible k-points): 34 s on 4 vCPUs (Intel Xeon).", "Together these used 10 vCPU-minutes."]}}